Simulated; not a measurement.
{"formula": "MgGaO(BO3)", "space_group": "Pnma", "property": "electronic permittivity and Born charges", "method": {"name": "HSE06 perturbation theory, with the ions held, on the structure from r²SCAN", "program": "dft", "known_error": "In our tests of HSE06 on 19 crystals without moments, the electronic permittivity was typically 2% from the measured one, and at worst 35% too low."}, "notes": ["The indices and the reflectance, at normal incidence, hold well below the gap and above the vibrations, and the polarisability is by Clausius and Mossotti's relation. A single permittivity is a mean over directions, and the single index and the reflectance follow from the mean electronic permittivity. The principal indices are listed lowest first, and the birefringence is their spread.", "Tensors have x along a and y in the plane of a and b, and a Born tensor is that of the atom at its site's listed position, with a row for each direction of the field. An element's sites are numbered in the structure's order.", "The structure's stability wasn't tested in HSE06.", "The remaining notes are on the crystal's structure and ground state.", "The gap in r²SCAN is typically 20 to 30% too narrow, by our tests."], "values": {"electronic_permittivity": 3.07, "refractive_index": 1.75, "principal_refractive_indices": [1.73, 1.757, 1.77], "birefringence": 0.04, "reflectance_below_the_gap": 0.075, "electronic_polarisability_Å3_per_formula_unit": 6.4, "electronic_permittivity_tensor": [[3.13, 0, 0], [0, 2.99, 0], [0, 0, 3.09]], "born_charges_e": [{"site": "Mg", "mean": 2.17, "tensor": [[2.33, 0, -0.06], [0, 2.06, 0], [-0.19, 0, 2.12]]}, {"site": "Ga", "mean": 3.15, "tensor": [[3.02, 0, 0.24], [0, 3.45, 0], [0.09, 0, 2.96]]}, {"site": "B", "mean": 2.14, "tensor": [[2.71, 0, 0.45], [0, 0.78, 0], [0.02, 0, 2.94]]}, {"site": "O1", "mean": -1.93, "tensor": [[-1.82, 0, -0.17], [0, -2.14, 0], [0.01, 0, -1.84]]}, {"site": "O2", "mean": -1.74, "tensor": [[-2.47, 0, -0.15], [0, -1.29, 0], [-0.04, 0, -1.45]]}, {"site": "O3", "mean": -1.96, "tensor": [[-2.01, 0, -0.72], [0, -1.58, 0], [-0.62, 0, -2.28]]}, {"site": "O4", "mean": -1.83, "tensor": [[-1.76, 0, 0.09], [0, -1.29, 0], [0.21, 0, -2.45]]}]}, "structure": {"cell": {"a": 9.219, "b": 3.061, "c": 9.305}, "sites": [["Mg", "4c", 0.1035, 0.25, 0.1851], ["Ga", "4c", 0.1155, 0.25, 0.5677], ["B", "4c", 0.1657, 0.25, 0.8703], ["O", "4c", 0.008, 0.25, 0.3849], ["O", "4c", 0.0214, 0.25, 0.8706], ["O", "4c", 0.244, 0.25, -0.0002], ["O", "4c", 0.2419, 0.25, 0.7401]], "relaxed_in": "r²SCAN", "starting_structure": "a calculated one from the Materials Project"}, "ground_state": {"method": "r²SCAN", "program": "dft", "energy_above_hull_meV_per_atom": 0, "magnetic_order": "none"}, "run_times": {"this_property": ["HSE06 single point (28 atoms, 12 k-points): 14 s on 16 vCPUs (AMD EPYC).", "HSE06 DFPT permittivity and Born charges with their ground state (28 atoms, 12 k-points, further k-points of its own for the field's response): 74 s on 16 vCPUs (AMD EPYC).", "Together these used 23 vCPU-minutes."]}}